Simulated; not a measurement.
{"formula": "BaCuCrSe3", "space_group": "P2_1/m", "property": "dielectric response", "method": {"name": "r²SCAN finite displacements for the vibrations and the Born charges, by forces and Berry phases, and PBEsol+U (U = 2.8 eV on Cr) perturbation theory for the electronic permittivity, at 0 K, in its magnetic order", "program": "dft", "known_error": "In our tests on magnetic insulators, nearly all with a U, PBEsol's electronic permittivity on its own structures was typically 17% above the measured one (17 crystals, whose mean errors ran from 5 to 40%), and in CrN, where it stood in as it does here, both permittivities were about 35% above those of one measured film."}, "notes": ["The remaining notes are on the crystal's structure and ground state.", "r²SCAN can choose the wrong magnetic order, or give one to a crystal that really has none."], "caution": "Some of these results are doubtful; see the notes after them.", "values": {"static_permittivity": null, "electronic_permittivity": null, "ionic_permittivity": null, "refractive_index": null, "principal_refractive_indices": null, "birefringence": null, "reflectance_below_the_gap": null, "electronic_polarisability_Å3_per_formula_unit": null, "static_permittivity_tensor": null, "electronic_permittivity_tensor": null, "born_charges_e": null, "infrared_active_frequencies_cm-1": null, "permittivity_that_each_adds": null, "other_optical_frequencies_cm-1": null, "highest_polar_longitudinal_frequency_cm-1": null}, "structure": {"cell": {"a": 8.128, "b": 3.98, "c": 9.095, "beta": 107.73}, "sites": [["Ba", "2e", 0.2109, 0.25, 0.2603], ["Cu", "2e", 0.0742, 0.25, 0.5864], ["Cr", "2e", 0.6707, 0.25, 0.149], ["Se", "2e", 0.1244, 0.25, 0.866], ["Se", "2e", 0.5369, 0.25, 0.858], ["Se", "2e", 0.7575, 0.25, 0.4471]], "relaxed_in": "r²SCAN", "starting_structure": "a calculated one from the Alexandria database"}, "ground_state": {"method": "r²SCAN", "program": "dft", "energy_above_hull_meV_per_atom": 17, "magnetic_order": "antiferromagnetic"}, "notes_on_the_results": {"notes": ["Those differ slightly, which adds to the error of any difference between the runs, and can by itself fail a check.", "Perturbation theory here doesn't take r²SCAN with spin, so the electronic permittivity is PBEsol+U's, on the same structure. HSE06 gave no electronic permittivity. The response to a field didn't converge with the k-points of our usual mesh, and no finer one was run. So PBEsol stood in for HSE06, with a U of 2.8 eV on Cr. In our tests PBEsol+U's value was 8 to 34% above HSE06's in seven magnets, and 81% in one with a narrow gap, so it doesn't compare well with another crystal's in HSE06.", "The numbers that follow are only as calculated, and are too unsure to count as results. In PBEsol+U the gap is only 0.07 eV, under our limit of 0.1 eV, below which the response to a field may not be converged.", "Electronic permittivity ε∞, with the ions held: 19.45 along b, and from 8.99 to 14.09 in the plane of a and c, with a mean of 14.18. Well below the gap and above the vibrations, the mean gives a refractive index of 3.765, and the birefringence is 1.412.", "Born charges in e, as means over directions: Ba +3.07 (principal values +2.56, +2.58 and +4.08), Cu +0.61 (principal values +0.20, +0.77 and +0.87), Cr +2.48 (principal values +0.90, +2.99 and +3.57), Se1 −2.20 (principal values −2.81, −2.25 and −1.54), Se2 −1.84 (principal values −2.27, −1.74 and −1.52), Se3 −2.13 (principal values −3.16, −1.92 and −1.31).", "Static permittivity, with the ions free and the cell held: 25.5 along b, and from 15.1 to 20.0 in the plane of a and c, with a mean of 20.2. Of the 6.04 that the ions add to the mean permittivity, 1.75 comes from the vibration at 110 cm⁻¹ (kinetic energy 61% Ba and 32% Se), 1.09 from that at 209 cm⁻¹ (69% Cr and 31% Se) and 0.54 from that at 47 cm⁻¹ (43% Se, 29% Ba and 26% Cu). The polar vibrations' mean frequency, weighted by what each adds and taken over inverse squares, is 102 cm⁻¹.", "Optical vibrations at Γ, without the longitudinal shift, run from 47 to 253 cm⁻¹, and number 33. The lowest optical vibration's kinetic energy is 43% Se, 29% Ba and 26% Cu, and the highest one's 78% Cr and 21% Se. With the field that a long polar wave brings, the highest frequency in any direction is 261 cm⁻¹.", "A comparison in PBEsol, with a U of 2.8 eV on Cr, on the crystal relaxed again, gave no result. In PBEsol+U the least direct gap is only 0.11 eV, under our limit of 0.3 eV, below which the response to a field may not be converged. That relaxation, and any run in PBEsol with phonons or Berry phases, count in this record's times, but not in its values.", "The remaining notes are on the crystal's structure and ground state.", "Without a U, the gap in r²SCAN of a compound with moments on an open d shell can be several times too narrow."]}, "run_times": {"this_property": ["r²SCAN finite-difference Γ-point phonons with their ground state (24 atoms, 72 k-points, spin-polarised): 33 min on 16 vCPUs (Intel Xeon).", "r²SCAN single point with Berry-phase polarisation, 25 runs (24 atoms, 120 k-points, spin-polarised): 99 s to 9.1 min each on 16 vCPUs (Intel Xeon), summing to 1.9 h.", "HSE06 single point (24 atoms, 18 k-points, spin-polarised): 2.7 min on 16 vCPUs (Intel Xeon).", "HSE06 DFPT permittivity and Born charges with their ground state (24 atoms, 18 k-points, spin-polarised): 2.6 h on 32 vCPUs (Intel Xeon).", "PBEsol+U single point, 18 runs (24 atoms, spin-polarised): from 17 s to 58 s (both of those: 18 k-points) on 4 vCPUs (Intel Xeon), summing to 9.7 min.", "PBEsol+U single point, 3 runs (24 atoms, spin-polarised): from 34 s (80 k-points) to 1.9 min (96 k-points) on 16 vCPUs, summing to 4.2 min.", "PBEsol+U search for the lowest filling of the orbitals, 3 runs (24 atoms, 6 k-points, spin-polarised, light settings): 32 to 44 s each on 4 vCPUs (Intel Xeon), summing to 1.8 min.", "PBEsol+U single point with band energies, 4 runs (24 atoms, spin-polarised): from 45 s (80 k-points, bands at 5 k-points) to 2.7 min (168 k-points, bands at 137 k-points) on 16 vCPUs, summing to 5.5 min.", "PBEsol+U DFPT permittivity and Born charges with their ground state (24 atoms, 72 k-points, 144-point k-mesh for the field's response in a reduced basis, spin-polarised): 11 min on 32 vCPUs (AMD EPYC).", "PBEsol+U DFPT permittivity and Born charges with their ground state (24 atoms, 270 k-points, further k-points of its own for the field's response, spin-polarised): 41 min on 16 vCPUs (Intel Xeon).", "PBEsol+U relaxation (24 atoms, 72 k-points, spin-polarised, 6 steps): 37 s on 16 vCPUs (AMD EPYC).", "Together these used 143 vCPU-hours."]}}